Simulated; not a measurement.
{"formula": "HfSiO4", "space_group": "I4_1/amd", "property": "a dopant's or impurity's charge states, levels and formation energy", "of": {"defect": "Be on Hf's site"}, "series": ["Guests on Hf's site in HfSiO4 (I4_1/amd)", "Be on Hf's site in different crystals"], "results": {"r²SCAN": {"method": {"name": "r²SCAN supercell at one k-point, searched from several starting structures in PBEsol, corrected for its size, and set against HSE06's band edges, with the energies of the states that are stable or nearly so from a larger supercell of 252 atoms", "program": "VASP 6.6.1 for the supercells and the alignment of the band edges, and our DFT code for the host's permittivities, gap in HSE06 and competing phases, with our own scripts for the search, the relaxations and the size correction", "known_error": "As it's run here, against 16 measured levels of s and p elements on a site (12 in Si or Ge), this method was 0.09 eV off on average, or 7% of the gap (34% at worst), where guessing mid-gap is 31% off. That passed our mark. It gave no value for 2 more. The tests of the method as it's run here weren't blind: the calculation, and our rules for which values count, were refined after results on those cases had been seen, though nothing was fitted to them. Localised holes have come out as much as 0.8 eV too deep, which for Zn in Ga₂O₃ was 108% of the measured depth. Formation energies were checked only for 8 interstitial 3d metals in Si, and were 0.43 eV (16%) from measured ones on average, and mostly too low.", "formation_energies": "They are VASP's, all lowered by 0.13 eV, which is our DFT code's difference from it on single points at a charge of −2, each with its own elements. That is because VASP's PAW files here are lighter."}, "values": {"host_band_gap_in_HSE06_eV": 7.25, "stable_charges": [2, -1, -2], "further_charges_may_be_stable": true, "transition_levels": [{"charges": "+2/-1", "above_valence_band_eV": null, "below_conduction_band_eV": null}, {"charges": "-1/-2", "rests_on": "the carrier's orbital in the distorted cell without it, which avoids self-interaction", "above_valence_band_eV": 1.99, "below_conduction_band_eV": 5.25, "kind": "hole localised at the defect"}], "formation_energy_with_fermi_level_at_valence_band_top_eV": {"+2": 4.61, "+1": 5.79, "0": 6.6, "-1": 7.39, "-2": 9.39}, "formation_energy_with_fermi_level_in_mid_gap_eV": 2.14, "growth_for_these_energies": {"favours_the_defect": "most", "chemical_potentials_from_elements_at_0_K_eV": {"Be": -4.91, "Hf": -9.45}, "in_equilibrium_with": ["O₂ gas at 1000 K and 1 bar", "solid Be₂SiO₄ from the Materials Project", "solid SiO₂ from the Materials Project"]}, "unpaired_electrons": {"+2": 0, "-1": 1, "-2": 0}, "capture_of_a_carrier": {"charge_before": -1, "captures": "electron", "zero_phonon_line_eV": 5.25, "relaxation_energy_eV": 1.31, "mean_phonon_energy_meV": 81, "huang_rhys_factor": 16.3, "classical_barrier_to_nonradiative_capture_eV": 2.95, "emission_peak_if_radiative_eV": 3.94, "emission_width_at_300_K_eV": 0.8}}, "bader_charges": {"method": "Bader's partition of r²SCAN's density in our DFT code, on VASP's structures and spins, in units of e. They are usually much smaller than formal charges.", "by_the_cell's_charge": {"+2": {"guest": 1.78, "atom_that_it_replaces": 2.81, "nearest_neighbours": [{"element": "O", "count": 3, "mean_charge": -1.63, "in_the_perfect_crystal": -1.53}]}, "−2": {"guest": 1.78, "atom_that_it_replaces": 2.81, "nearest_neighbours": [{"element": "O", "count": 3, "mean_charge": -1.64, "in_the_perfect_crystal": -1.53}]}}}, "second_code": {"method": "Our DFT code repeated the stable states in r²SCAN as single points on VASP's structures and spins, with its own PAW files and its own energies of the elements. It then searched each for a lower electronic state, with the spin free and the atoms held. The structures, the band edges, any change in a larger supercell and any hydrogen-like estimate are taken from the first calculation, so those aren't checked. For a localised carrier only the closed shell at its structure was repeated, since its energy is taken from that.", "levels_above_valence_band": {"(−1/−2)": {"VASP_eV": 1.99, "dft_eV": 2.0, "difference_as_percent_of_the_gap": 0.1}}, "formation_energy_from_the_elements_in_mid_gap": {"VASP_eV": 6.81, "dft_eV": 6.68, "difference_as_percent": -1.9}, "search_by_charge": {"+2": "It found no state more than 0.05 eV lower.", "−2": "It found no state more than 0.05 eV lower."}}}, "HSE06": {"method": {"name": "HSE06 supercell at one k-point, with the atoms relaxed from where r²SCAN left them after a search in PBEsol, and corrected for its size, with r²SCAN's changes of energy in a larger supercell of 252 atoms", "program": "Our DFT code, after the semilocal runs in VASP 6.6.1, with our own scripts for the search, the relaxations and the size correction", "known_error": "As it's run here, against 18 measured levels of s and p elements on a site (13 in Si or Ge), this method was 0.08 eV off on average, or 9% of the gap (36% at worst), and mostly too high, where guessing mid-gap is 32% off. That passed our mark. The tests of the method as it's run here weren't blind: the calculation, and our rules for which values count, were refined after results on those cases had been seen, though nothing was fitted to them. It usually binds a localised hole less deeply than the study in r²SCAN does."}, "values": {"host_band_gap_eV": 7.25, "stable_charges": [3, 2, 0, -2], "transition_levels": [{"charges": "+3/+2", "above_valence_band_eV": 0.22, "below_conduction_band_eV": 7.03}, {"charges": "+2/0", "above_valence_band_eV": 1.12, "below_conduction_band_eV": 6.13}, {"charges": "0/-2", "above_valence_band_eV": 1.56, "below_conduction_band_eV": 5.68}]}}, "DD-RSH-CAM": {"method": {"name": "DD-RSH-CAM supercell at one k-point, with the atoms relaxed from where r²SCAN left them after a search in PBEsol, and corrected for its size, with r²SCAN's changes of energy in a larger supercell of 252 atoms", "program": "Our DFT code, after the semilocal runs in VASP 6.6.1, with our own scripts for the search, the relaxations and the size correction", "known_error": "As it's run here, against 16 measured levels of s and p elements on a site (13 in Si or Ge), this method was 0.10 eV off on average, or 10% of the gap (42% at worst), and mostly too high, where guessing mid-gap is 31% off. That passed our mark. It gave no value for 2 more. The tests of the method as it's run here weren't blind: the calculation, and our rules for which values count, were refined after results on those cases had been seen, though nothing was fitted to them. Localised holes have come out over 1 eV too deep, which for Li in MgO is over 150% of the measured depth."}, "values": {"host_band_gap_eV": 8.89, "stable_charges": [3, 2, 0, -1, -2], "transition_levels": [{"charges": "+3/+2", "above_valence_band_eV": 1.55, "below_conduction_band_eV": 7.35}, {"charges": "+2/0", "above_valence_band_eV": 2.16, "below_conduction_band_eV": 6.73}, {"charges": "0/-1", "above_valence_band_eV": 2.52, "below_conduction_band_eV": 6.37}, {"charges": "-1/-2", "above_valence_band_eV": 2.73, "below_conduction_band_eV": 6.16}], "capture_of_a_carrier": {"charge_before": -1, "captures": "electron", "zero_phonon_line_eV": 6.16, "relaxation_energy_eV": 1.63, "mean_phonon_energy_meV": 85, "huang_rhys_factor": 19.3, "classical_barrier_to_nonradiative_capture_eV": 3.15, "emission_peak_if_radiative_eV": 4.53, "emission_width_at_300_K_eV": 0.91}}}}, "agreement": "The functionals r²SCAN, HSE06 and DD-RSH-CAM agree that this defect can turn positive (a donor level) or negative (an acceptor level), but not on its charges: in r²SCAN it is stable at a charge of +2, −1 and −2; in HSE06 at +3, +2, 0 and −2; in DD-RSH-CAM at +3, +2, 0, −1 and −2. A level counts here however deep it is, and needn't dope the crystal. In r²SCAN a state at a disputed charge isn't counted, so that difference may not be real. Further charges may be stable in r²SCAN. Of the levels that can be compared, (+3/+2) differs most: HSE06 and DD-RSH-CAM put it 3% and 17% of the way up their gaps, and differ by 14% of the gap. Levels that aren't settled in r²SCAN are left out of this comparison, and may differ more. These results aren't independent: the hybrids start from r²SCAN's structures and spins, or from each other's, and try no other charge, and r²SCAN takes HSE06's band edges.", "formation_energy_from_the_elements_in_mid_gap": {"about": "The guest comes from its element at 0 K, and any atom that it replaces returns to its own, so no compound limits their chemical potentials. The Fermi level is in the middle of HSE06's gap, and each method has its own lowest charge there. The elements have r²SCAN's structures and magnetic orders in each method, but for weak moments and moves worth under 0.05 eV, and any change that r²SCAN found in a larger supercell is added in each. Unless it's noted otherwise, the r²SCAN and rev-vdW-DF2 values are VASP's, shifted by our DFT code's difference from it on single points in r²SCAN. The HSE06 value comes from the same code and supercells as its levels, with no dispersion forces. The rev-vdW-DF2 value comes from single points in VASP on r²SCAN's structures and spins, at each charge within 0.5 eV of the lowest in r²SCAN. HSE06's and rev-vdW-DF2's formation energies haven't been checked against measurements. HSE06's value rests on elemental Hf, and a hybrid is poorly suited to a metal with partly filled d bands.", "r²SCAN": {"program": "VASP, shifted towards our DFT code", "charge": -2, "energy_eV": 6.68}, "HSE06": {"program": "our DFT code", "charge": -2, "energy_eV": 6.67, "by_charge_with_fermi_level_at_valence_band_top_eV": {"+3": 8.34, "+2": 8.56, "0": 10.79, "−2": 13.92}}, "rev-vdW-DF2": {"program": "VASP, shifted towards our DFT code", "charge": -2, "energy_eV": 6.28}, "agreement": {"on_the_sign": "they agree", "spread_eV": 0.4, "spread_as_percent_of_the_mean_size": 6}}, "explaining_quantities": {"about": "These are for the first supercell, and the charges that came out stable, except those whose energy is only an estimate. Each functional relaxes from the last one's structure, and stops once it's predicted to gain under 8 meV more (16 in r²SCAN, after its first step), so distances may be a few hundredths of an Å off its own minimum, or still the last one's. One k-point can split bonds that should be equal, by as much as 6% for a soft centre in a narrow gap, and so a splitting of that size doesn't show a real distortion. A guest's move off its site may be false too. Orbitals are Kohn–Sham ones at the supercell's one k-point, which misses the band edges, and count from that functional's own valence-band top with no correction for the cell's charge, so they aren't transition levels. The nearest atoms needn't all be bonded.", "host_band_edges_on_r²SCAN's_structure_with_the_mean_potentials_aligned": {"r²SCAN": {"valence_band_top_eV": 0.0, "conduction_band_bottom_eV": 5.95}, "HSE06": {"valence_band_top_eV": -0.82, "conduction_band_bottom_eV": 6.43}}, "host_static_permittivity_in_r²SCAN_principal_values": [11.6, 11.6, 11.6], "r²SCAN": {"moments_and_shares": "within VASP's atomic spheres", "nearest_atoms_of_the_replaced_atom_Å": {"O": [2.11, 2.11, 2.11, 2.11, 2.26, 2.26, 2.26, 2.26]}, "by_charge": {"+2": {"nearest_atoms_Å": {"O": [1.56, 1.57, 1.68, 1.98, 2.59, 2.67, 2.8], "Si": [2.81]}, "guest_off_its_site_Å": 1.09, "largest_move_of_a_host_atom_Å": 1.82, "the_cell's_moment_μB": 0, "highest_filled_orbital": {"eV": 0.3, "percent_on_the_guest": 0}, "lowest_empty_orbital": {"eV": 2.74, "percent_on_the_guest": 0}}, "-1": {"nearest_atoms_Å": {"O": [1.56, 1.56, 1.62, 2.69, 2.84, 2.84], "Si": [2.78], "Hf": [2.82]}, "guest_off_its_site_Å": 1.14, "largest_move_of_a_host_atom_Å": 0.26, "percent_of_the_trapped_carrier_on_the_guest": 0}, "-2": {"nearest_atoms_Å": {"O": [1.57, 1.57, 1.62, 2.72, 2.8, 2.85], "Si": [2.76], "Hf": [2.83]}, "guest_off_its_site_Å": 1.08, "largest_move_of_a_host_atom_Å": 0.26, "the_cell's_moment_μB": 0, "highest_filled_orbital": {"eV": 0.35, "percent_on_the_guest": 0}, "lowest_empty_orbital": {"eV": 5.94, "percent_on_the_guest": 0}}}}, "HSE06": {"moments_and_shares": "Hirshfeld's and Voronoi's, in our DFT code", "nearest_atoms_of_the_replaced_atom_Å": {"O": [2.12, 2.12, 2.12, 2.12, 2.26, 2.26, 2.26, 2.26]}, "by_charge": {"+3": {"nearest_atoms_Å": {"O": [1.54, 1.56, 1.63, 2.04, 2.67, 2.68], "Si": [2.77], "Hf": [2.79]}, "guest_off_its_site_Å": 1.16, "largest_move_of_a_host_atom_Å": 1.85, "the_cell's_moment_μB": 1, "moment_on_the_guest_μB": 0.0, "highest_filled_orbital": {"eV": 0.07, "percent_on_the_guest": 0}, "lowest_empty_orbital": {"eV": 1.45, "percent_on_the_guest": 0}}, "+2": {"nearest_atoms_Å": {"O": [1.55, 1.56, 1.66, 2.01, 2.61, 2.68, 2.79], "Si": [2.8]}, "guest_off_its_site_Å": 1.12, "largest_move_of_a_host_atom_Å": 1.85, "the_cell's_moment_μB": 0, "highest_filled_orbital": {"eV": 0.35, "percent_on_the_guest": 0}, "lowest_empty_orbital": {"eV": 5.39, "percent_on_the_guest": 1}}, "0": {"nearest_atoms_Å": {"O": [1.55, 1.56, 1.58, 2.77, 2.8, 2.81], "Si": [2.72], "Hf": [2.77]}, "guest_off_its_site_Å": 1.17, "largest_move_of_a_host_atom_Å": 0.94, "the_cell's_moment_μB": 0, "highest_filled_orbital": {"eV": 0.33, "percent_on_the_guest": 0}, "lowest_empty_orbital": {"eV": 5.91, "percent_on_the_guest": 0}}, "-2": {"nearest_atoms_Å": {"O": [1.56, 1.57, 1.61, 2.72, 2.8, 2.87], "Si": [2.75], "Hf": [2.82]}, "guest_off_its_site_Å": 1.09, "largest_move_of_a_host_atom_Å": 0.26, "the_cell's_moment_μB": 0, "highest_filled_orbital": {"eV": 0.4, "percent_on_the_guest": 0}, "lowest_empty_orbital": {"eV": 7.23, "percent_on_the_guest": 0}}}}, "DD-RSH-CAM": {"moments_and_shares": "Hirshfeld's and Voronoi's, in our DFT code", "nearest_atoms_of_the_replaced_atom_Å": {"O": [2.13, 2.13, 2.13, 2.13, 2.26, 2.26, 2.26, 2.26]}, "by_charge": {"+3": {"nearest_atoms_Å": {"O": [1.54, 1.56, 1.6, 2.11, 2.73, 2.81], "Hf": [2.76], "Si": [2.77]}, "guest_off_its_site_Å": 1.23, "largest_move_of_a_host_atom_Å": 1.9, "the_cell's_moment_μB": 1, "moment_on_the_guest_μB": 0.0, "highest_filled_orbital": {"eV": 0.07, "percent_on_the_guest": 0}, "lowest_empty_orbital": {"eV": 4.38, "percent_on_the_guest": 1}}, "+2": {"nearest_atoms_Å": {"O": [1.55, 1.56, 1.65, 2.04, 2.65, 2.69], "Si": [2.8], "Hf": [2.8]}, "guest_off_its_site_Å": 1.15, "largest_move_of_a_host_atom_Å": 1.89, "the_cell's_moment_μB": 0, "highest_filled_orbital": {"eV": 0.35, "percent_on_the_guest": 0}, "lowest_empty_orbital": {"eV": 7.57, "percent_on_the_guest": 1}}, "0": {"nearest_atoms_Å": {"O": [1.55, 1.55, 1.57, 2.8, 2.84, 2.84], "Si": [2.73], "Hf": [2.75]}, "guest_off_its_site_Å": 1.22, "largest_move_of_a_host_atom_Å": 0.98, "the_cell's_moment_μB": 0, "highest_filled_orbital": {"eV": 0.35, "percent_on_the_guest": 0}, "lowest_empty_orbital": {"eV": 8.09, "percent_on_the_guest": 0}}, "-1": {"nearest_atoms_Å": {"O": [1.54, 1.55, 1.59, 2.75, 2.85, 2.86], "Si": [2.77], "Hf": [2.78]}, "guest_off_its_site_Å": 1.21, "largest_move_of_a_host_atom_Å": 0.26, "the_cell's_moment_μB": 1, "moment_on_the_guest_μB": 0.0, "highest_filled_orbital": {"eV": 0.36, "percent_on_the_guest": 0}, "lowest_empty_orbital": {"eV": 4.45, "percent_on_the_guest": 0}}, "-2": {"nearest_atoms_Å": {"O": [1.55, 1.56, 1.59, 2.76, 2.83, 2.9], "Si": [2.75], "Hf": [2.79]}, "guest_off_its_site_Å": 1.17, "largest_move_of_a_host_atom_Å": 0.26, "the_cell's_moment_μB": 0, "highest_filled_orbital": {"eV": 0.41, "percent_on_the_guest": 0}, "lowest_empty_orbital": {"eV": 8.86, "percent_on_the_guest": 0}}}}}, "structure": {"host": {"relaxed_in": "r²SCAN", "relaxed_by": "our DFT code", "origin_choice": 2, "cell": {"a": 6.581, "c": 5.971}, "sites": [["Hf", "4a", 0, 0.75, 0.125], ["Si", "4b", 0, 0.25, 0.375], ["O", "16h", 0, 0.0654, 0.1948]], "starting_structure": "a measured one from the Crystallography Open Database"}, "defect_in_r²SCAN": {"supercell_vectors_Å": [[6.581, -6.581, 5.971], [6.581, 6.581, 5.971], [-6.581, -6.581, 5.971]], "the_16_nearest_atoms_from_the_guest_by_charge_Å": {"+2": [["O", -0.55, -1.24, 0.76], ["O", 1.41, 0.69, -0.07], ["O", -0.5, -0.45, -1.54], ["O", -1.33, 1.46, -0.16], ["O", 0.63, 0.78, 2.39], ["O", -0.98, 2.0, -1.48], ["O", -2.68, 0.83, -0.11], ["Si", -0.68, 0.69, -2.63], ["Hf", -0.66, -2.51, -1.13], ["O", 1.43, -2.49, -0.71], ["Si", 2.66, 0.76, -1.12], ["Si", -0.64, -2.43, 1.85], ["O", -1.99, 0.78, 2.44], ["Hf", 2.55, 0.78, 1.89], ["O", 2.63, -1.3, 1.47], ["Si", -0.67, 0.76, 3.32]], "-1": [["O", 0.54, -1.23, 0.79], ["O", -1.4, 0.7, 0.01], ["O", 0.53, -0.38, -1.49], ["O", -0.65, 0.81, 2.48], ["Si", 0.64, 0.85, -2.57], ["Hf", 0.65, -2.51, -1.1], ["O", 2.73, 0.78, -0.05], ["O", 0.65, 2.18, -1.71], ["O", -1.43, -2.46, -0.66], ["Si", -2.62, 0.81, -1.07], ["Si", 0.62, -2.42, 1.9], ["O", 0.66, 2.99, 0.78], ["O", -2.63, -1.25, 1.51], ["Hf", -2.57, 0.82, 1.94], ["O", 2.01, 0.84, 2.53], ["O", -2.65, -0.39, -2.16]], "-2": [["O", -0.49, -1.27, 0.79], ["O", 1.43, 0.66, 0.0], ["O", -0.5, -0.42, -1.49], ["O", 0.72, 0.78, 2.5], ["Si", -0.59, 0.81, -2.57], ["O", -0.58, 2.14, -1.71], ["Hf", -0.6, -2.54, -1.09], ["O", -2.75, 0.76, 0.05], ["Si", 2.66, 0.77, -1.07], ["O", 1.48, -2.49, -0.66], ["O", -0.58, 2.96, 0.79], ["Si", -0.57, -2.45, 1.89], ["O", -1.93, 0.79, 2.56], ["O", 2.69, -1.29, 1.51], ["Hf", 2.64, 0.78, 1.94], ["O", 2.7, -0.44, -2.16]]}}}, "notes": {"on all the methods": ["Charges from +4 to −2 were calculated, in a supercell of 96 atoms whose images lie 11.1 Å apart. There, at one mean-value k-point, away from Γ, VASP relaxed 98 defect structures with PBEsol, and then, with r²SCAN, the best at each charge that the defect held. A relaxation stops, often at its first step in the second functional, once it is predicted to gain under 4 meV more in the first or 8 meV in the second (16 after its first step), and that gain is counted. One that runs out of steps may have up to 50 meV left. The size correction (after Kumagai and Oba) uses a static permittivity of 11.6. Of the structures in PBEsol, 56 began from random distortions, at charges of +3, +2, +1, 0, −1 and −2, and 19 of these came to no usable end. Where PBEsol left other forms near the best there, the lowest few were relaxed in r²SCAN too. Last, five in PBEsol began from the best structure of a nearby charge. That stage found no clearly lower state that is counted.", "Only the nearest neighbours are listed, so longer bonds may be left out.", "Every value leaves out spin–orbit coupling, which in r²SCAN hardly changes the host's gap.", "The host was relaxed with its symmetry kept. On a coarser k-mesh that both codes took, VASP's gap with the supercell's PAW files differs from our DFT code's in HSE06 by −0.108 eV (−1.5%), and in DD-RSH-CAM by −0.195 eV (−2.2%). The conduction-band bottom is set by our DFT code's gap, so depths below it from VASP's cells would change by as much against VASP's own.", "DD-RSH-CAM's share of exact exchange comes from the electronic permittivity in r²SCAN, and wasn't made self-consistent. Fitted to the screening in the random-phase approximation on r²SCAN's bands, its inverse range is 1.49 Å⁻¹.", "The search can still miss a lower structure. In 91 settled defects of a random sample, twelve further random starting structures at each charge that they held lowered the least energy at some Fermi level by over 0.1 eV in 11, in r²SCAN's first supercell. The median of those falls was 0.4 eV (17% of the gap), and the largest 1.9 eV. Counting unstable charges too, 27 of 424 states fell by over 0.1 eV. This record's values include no such further random structures.", "To scale any error here, 0.1 eV is 1.4% of this crystal's gap in HSE06. The tests and other runs of ours that the methods' notes cite mostly used earlier builds of the programs."], "on r²SCAN": ["Aligned by the mean electrostatic potential, HSE06's valence-band top lies 0.82 eV below r²SCAN's, and its conduction-band bottom 0.48 eV above r²SCAN's, whose gap is 5.95 eV with the supercell's settings. Unless it is said below, a deep level stays put while those edges move, so its depth changes by that edge's shift.", "With r²SCAN, VASP also relaxed the states that are stable or nearly so in a larger supercell, of 252 atoms whose images lie 14.5 Å apart, and corrected them likewise. That changed their energies by +0.07 eV at +2, +0.19 eV at +1, −0.01 eV at 0, +0.04 eV at −1 with the hole trapped and +0.09 eV at −2. The results include those changes, while the structures and the relaxation that follows a capture are the first cell's. Any other charge takes the change of the nearest one that was repeated without a trapped carrier. Counting from the valence-band top, the first cell alone gave (+2/−1) unsettled at 0.94 eV; (−1/−2) at 1.95 eV.", "The level (+2/−1) isn't settled, since if the localised hole comes out too deep, it comes out too near the valence band. The crossing (+2/−2) doesn't depend on that, and lies 1.19 eV above the valence-band top. At the level (−1/−2) the hole is localised on a single O (one with 1 Be, 1 Hf and 1 Si neighbours). Its energy is taken from the orbital that it empties, in the distorted cell with that orbital filled, since r²SCAN would spread it out, and moves with the valence-band top from r²SCAN to HSE06.", "At a charge of −2, it has 3 O at 1.57 to 1.62 Å, where Hf had 8 O at 2.12 to 2.26 Å (of which 5 O are now 2.72 to 3.30 Å away), and lies 1.1 Å off the site. At a charge of +2, it has 4 O at 1.56 to 1.98 Å, where Hf had 8 O at 2.12 to 2.26 Å (of which 4 O are now 2.59 to 3.25 Å away), and lies 1.1 Å off the site, and one O atom has moved 1.8 Å off its site, and two O have formed a bond of 1.47 Å. At a charge of −1 the defect has the localised hole. 83% of its orbital is on one O. The O's bond to Be, of 1.57 Å, lengthens by 1.27 Å, its bond to Si, of 1.63 Å, lengthens by 0.05 Å, and its bond to Hf, of 2.28 Å, lengthens by 0.07 Å. The O moves 0.43 Å relative to those neighbours.", "At a charge of 0 it or the atoms near it can rearrange, but the best such structure that was found misses being stable by 0.14 eV where it comes nearest: it has 3 O at 1.56 to 1.60 Å, where Hf had 8 O at 2.12 to 2.26 Å (of which 5 O are now 2.75 to 3.44 Å away), and lies 1.1 Å off the site, and one O atom has moved 0.9 Å off its site, and two O have formed a bond of 1.51 Å.", "At a charge of −1 the defect can capture an electron from the conduction-band bottom, which frees 5.25 eV. The atoms then move, by 2.3 amu^½ Å in mass-weighted distance, and give 1.31 eV to phonons, so the emission peaks at 3.94 eV. Of that relaxation, 0.38 eV is the correction for the cell's size, mostly for the ions' polarisation beyond it. The motion and its forces are only those within the cell. By the forces that set off that motion, the phonons' mean energy is 81 meV, and so the Huang–Rhys factor is 16. That makes the band 0.77 eV wide at half its height in the cold, and 0.80 eV at 300 K. The two states' parabolas cross 2.9 eV up, which is the classical barrier to capture without light. Any error in HSE06's gap passes into these energies. Stiff modes rule the phonons' mean energy, so the Huang–Rhys factor is a lower bound. The electron is taken from its band's edge, though by this method it first traps itself in this crystal, by 0.55 eV, which would lower the zero-phonon line by as much. In our tests of an earlier version of this method in GaN, emission peaks were 0.15 to 0.9 eV too low, or 4 to 26% of its gap.", "These further numbers aren't settled. A state at a charge of +3 isn't counted, since this method can't put a further, loosely held hole on the same footing as the trapped first one. If it is counted, then by r²SCAN's own states, at +3, +2, +1, 0, −1 and −2, without the trapped one, (+3/+2) lies 0.52 eV above the valence-band top.", "By this method a hole also traps itself in the perfect crystal, by 0.36 eV, so no more than the rest of its depth binds it to the defect.", "These numbers aren't settled, and are only for information. Counted from the valence-band top, the runs put the level (+2/−1) at 0.93 eV.", "O₂ is taken as no richer than at 1000 K and 1 bar, and all else is at 0 K. With the Fermi level less than 2.55 eV below the conduction-band bottom its energy is below zero, so it would form until it had pushed the Fermi level back.", "HSE06 often makes so wide a gap too narrow, by a few tenths of an eV or, in the widest, by over 2 eV, so levels may lie further from one edge or both than is given, and one just inside the true gap may be missed. The edges' error also passes into the formation energies of charged states, and of those with a shallow or localised carrier.", "At a charge of +2, some of the holes are in a bond between the host's own O atoms. In r²SCAN the lowest such bond that we found in the perfect crystal, calculated likewise, has its own level (+2/0) 0.18 eV below the valence-band top. The perfect crystal wasn't tried with several such bonds, which may attract each other, so a level at which a second one forms may still be the host's.", "The chemical potentials rest on energies at 0 K in r²SCAN, by our DFT code, of the elements, the host and any competing phases, each relaxed within its symmetry and searched for lower magnetic states in small cells. Those phases were picked from lists of known and predicted crystals by earlier calculations and learned potentials' estimates, so one may have been missed. Unmeasured cells that seem to be only the host with a little of the guest weren't counted.", "Between the charges +2 and −2 this Be's Bader charge changes by only 0.01 e, so the carriers that make that difference probably lie mostly on the host's atoms.", "This Be has no valence electron left to give once the defect's charge is −2, so at +2 the further holes are on the host's atoms."], "on HSE06": ["Our DFT code then relaxed the perfect cell and seven of the defect's structures in HSE06, on the same lattice. The perfect cell's atoms moved by up to 0.01 Å, which gained 0.07 eV, and the defect's structures were given the same moves beforehand. The valence-band top and the gap of 7.24 eV are HSE06's by our DFT code for the crystal's own cell, whose atoms were relaxed likewise, but on a k-mesh and with its symmetry kept. That hardly changed the gap.", "At each structure's end our DFT code searched for a lower electronic state, with the net spin free. The atoms were held in that search, so it can miss a state that is lower only once they have moved. For the states that count it found none more than 0.03 eV lower.", "With r²SCAN, VASP also relaxed the states that are stable or nearly so in a larger supercell, of 252 atoms whose images lie 14.5 Å apart, and corrected them likewise. That changed their energies by +0.07 eV at +2, +0.19 eV at +1, −0.01 eV at 0, +0.04 eV at −1 and +0.09 eV at −2. HSE06 wasn't run in that cell, and its energies at those charges are given the same changes. Any other charge takes the change of the nearest one that was repeated without a trapped carrier. Where its own hole is spread and not trapped, that state takes the change of the one without it.", "As the Fermi level rises through the gap, the defect's charge goes from +3 to +2, then 0, then −2. (+3/+2) lies 0.22 eV above the valence-band top and 7.03 eV below the conduction-band bottom. (+2/0) lies 1.12 eV above the valence-band top and 6.13 eV below the conduction-band bottom. It takes more than one electron at once (negative U), and there the charge +1 lies 0.35 eV higher. (0/−2) lies 1.56 eV above the valence-band top and 5.68 eV below the conduction-band bottom. It takes more than one electron at once (negative U), and there the charge −1 lies 0.12 eV higher.", "Counting from the valence-band top, the study from r²SCAN's energies, in the same gap, has (+2/−1) unsettled at 0.93 eV; (−1/−2) at 1.99 eV. That study's energy at a charge of −1 isn't plain r²SCAN's, whose self-interaction tends to spread a carrier. The trapped hole's energy is taken from its orbital, as calculated in the same structure without that carrier.", "At a charge of −2, it has 3 O at 1.56 to 1.61 Å, where Hf had 8 O at 2.12 to 2.26 Å (of which 5 O are now 2.72 to 3.31 Å away), and lies 1.1 Å off the site. At a charge of 0, it has 3 O at 1.55 to 1.58 Å, where Hf had 8 O at 2.12 to 2.26 Å (of which 5 O are now 2.77 to 3.45 Å away), and lies 1.2 Å off the site, and one O atom has moved 0.9 Å off its site, and two O have formed a bond of 1.45 Å. At a charge of +2, it has 4 O at 1.55 to 2.01 Å, where Hf had 8 O at 2.12 to 2.26 Å (of which 4 O are now 2.61 to 3.27 Å away), and lies 1.1 Å off the site, and one O atom has moved 1.8 Å off its site, and two O have formed a bond of 1.41 Å. At a charge of +3, with one unpaired electron and 80% of the atoms' spin on two O, it has 4 O at 1.54 to 2.04 Å, where Hf had 8 O at 2.12 to 2.26 Å (of which 4 O are now 2.67 to 3.25 Å away), and lies 1.2 Å off the site, and one O atom has moved 1.8 Å off its site, and two O have formed a bond of 1.41 Å.", "The defect's own relaxation in HSE06 gained 0.15 eV at +3, 0.13 eV at +2, 0.12 eV at +1, 0.06 eV at 0, 0.03 eV at −1 and 0.02 eV at −2. With self-interaction taken out, the study in r²SCAN traps a hole 1.99 eV from the valence-band top, at a charge of −1. Methods can differ by half an eV or more on such a carrier, even on one structure.", "The following capture's numbers are only for information, and aren't settled, since one of its two states isn't counted as stable. At a charge of 0 the defect can capture an electron from the conduction-band bottom, which frees 5.56 eV. The atoms then move, by 6.8 amu^½ Å in mass-weighted distance, and give 4.76 eV to phonons, so the emission peaks at 0.80 eV. Of that relaxation, 0.37 eV is the correction for the cell's size, mostly for the ions' polarisation beyond it. The motion and its forces are only those within the cell. By the forces that set off that motion, the phonons' mean energy is 80 meV, and so the Huang–Rhys factor is 60. That makes the band 1.45 eV wide at half its height in the cold, and 1.52 eV at 300 K. The two states' parabolas cross 0.03 eV up, which is the classical barrier to capture without light. Any error in HSE06's gap passes into these energies. This capture is at the level (0/−1), 1.69 eV above the valence-band top and 5.56 eV below the conduction-band bottom. That isn't among the levels above, since the state at a charge of −1 misses being stable by 0.12 eV where it comes nearest. In that state, with one unpaired electron and 81% of the atoms' spin on one O, it has 3 O at 1.55 to 1.61 Å, where Hf had 8 O at 2.12 to 2.26 Å (of which 5 O are now 2.71 to 3.35 Å away), and lies 1.2 Å off the site.", "That near the valence-band top, and at so high a charge, (+3/+2) may not lie in the gap at all, given the error of the correction for the cell's size.", "HSE06 often makes so wide a gap too narrow, by a few tenths of an eV or, in the widest, by over 2 eV, so levels may lie further from one edge or both than is given, and one just inside the true gap may be missed.", "The search can miss holes that are trapped on separate anions, and the hybrid was given a further start for them only where its notes say so, on one choice of atoms. So a state with several holes may lie lower than any here, by some tenths of an eV or more, which would move or add levels on the valence band's side.", "At a charge of +3 or +2, some of the holes are in a bond between the host's own O atoms. In HSE06 the lowest such bond that we found in the perfect crystal, calculated likewise, has its own level (+2/0) 0.07 eV below the valence-band top. To move two of the defect's holes into one far away would cost 1.75 eV at +3 (by that bond's energy in the first supercell) and 2.38 eV at +2. The perfect crystal wasn't tried with several such bonds, which may attract each other, so a level at which a second one forms may still be the host's.", "This Be has no valence electron left to give once the defect's charge is −2, so at 0 and +2 the further holes are on the host's atoms."], "on DD-RSH-CAM": ["Our DFT code then relaxed the perfect cell and seven of the defect's structures in DD-RSH-CAM, on the same lattice. The perfect cell's atoms moved by up to 0.01 Å, which gained 0.30 eV, and the defect's structures were given the same moves beforehand. The valence-band top and the gap of 8.89 eV are DD-RSH-CAM's by our DFT code for the crystal's own cell, whose atoms were relaxed likewise, but on a k-mesh and with its symmetry kept. That narrowed the gap by 0.03 eV. DD-RSH-CAM's share of exact exchange falls from 100% at short range to 27% at long range, which is the inverse of the crystal's electronic permittivity, and is half way between at 0.3 Å. Where a band edge is made of d levels whose shell isn't full, DD-RSH-CAM's gap can be far too wide: by 1 to 3 eV in the monoxides from MnO to NiO (Liu et al., 2020, J. Phys.: Condens. Matter 32, 015502). In our tests it is 0.7 eV too wide in TiO₂, whose shell is empty, and in LiCoO₂, whose cobalt has no moment, it is 6.5 eV where HSE06 gives 4.2.", "At each structure's end our DFT code searched for a lower electronic state, with the net spin free. The atoms were held in that search, so it can miss a state that is lower only once they have moved. For the states that count it found none more than 0.03 eV lower.", "With r²SCAN, VASP also relaxed the states that are stable or nearly so in a larger supercell, of 252 atoms whose images lie 14.5 Å apart, and corrected them likewise. That changed their energies by +0.07 eV at +2, +0.19 eV at +1, −0.01 eV at 0, +0.04 eV at −1 and +0.09 eV at −2. DD-RSH-CAM wasn't run in that cell, and its energies at those charges are given the same changes. Any other charge takes the change of the nearest one that was repeated without a trapped carrier. Where its own hole is spread and not trapped, that state takes the change of the one without it.", "As the Fermi level rises through the gap, the defect's charge goes from +3 to +2, then 0, then −1, then −2. (+3/+2) lies 1.55 eV above the valence-band top and 7.35 eV below the conduction-band bottom. (+2/0) lies 2.16 eV above the valence-band top and 6.73 eV below the conduction-band bottom. It takes more than one electron at once (negative U), and there the charge +1 lies 0.18 eV higher. (0/−1) lies 2.52 eV above the valence-band top and 6.37 eV below the conduction-band bottom. (−1/−2) lies 2.73 eV above the valence-band top and 6.16 eV below the conduction-band bottom.", "Counting from the valence-band top, the study from r²SCAN's energies, in HSE06's gap of 7.2 eV, has (+2/−1) unsettled at 0.93 eV; (−1/−2) at 1.99 eV. That puts (−1/−2) 5.25 eV below HSE06's conduction-band bottom. That study's energy at a charge of −1 isn't plain r²SCAN's, whose self-interaction tends to spread a carrier. The trapped hole's energy is taken from its orbital, as calculated in the same structure without that carrier.", "At a charge of −2, it has 3 O at 1.55 to 1.59 Å, where Hf had 8 O at 2.13 to 2.26 Å (of which 5 O are now 2.76 to 3.36 Å away), and lies 1.2 Å off the site. At a charge of −1, with one unpaired electron and 87% of the atoms' spin on one O, it has 3 O at 1.54 to 1.59 Å, where Hf had 8 O at 2.13 to 2.26 Å (of which 5 O are now 2.75 to 3.40 Å away), and lies 1.2 Å off the site. At a charge of 0, it has 3 O at 1.56 Å, where Hf had 8 O at 2.13 to 2.26 Å (of which 5 O are now 2.80 to 3.50 Å away), and lies 1.2 Å off the site, and one O atom has moved 1.0 Å off its site, and two O have formed a bond of 1.42 Å. At a charge of +2, it has 4 O at 1.55 to 2.04 Å, where Hf had 8 O at 2.13 to 2.26 Å (of which 4 O are now 2.65 to 3.31 Å away), and lies 1.2 Å off the site, and one O atom has moved 1.9 Å off its site, and two O have formed a bond of 1.40 Å. At a charge of +3, with one unpaired electron and 82% of the atoms' spin on one O, it has 4 O at 1.54 to 2.11 Å, where Hf had 8 O at 2.13 to 2.26 Å (of which 4 O are now 2.73 to 3.30 Å away), and lies 1.2 Å off the site, and one O atom has moved 1.9 Å off its site, and two O have formed a bond of 1.39 Å.", "The defect's own relaxation in DD-RSH-CAM gained 0.69 eV at +3, 0.31 eV at +2, 0.36 eV at +1, 0.14 eV at 0, 0.06 eV at −1 and 0.06 eV at −2. With self-interaction taken out, the study in r²SCAN traps a hole 1.99 eV from the valence-band top, at a charge of −1. Methods can differ by half an eV or more on such a carrier, even on one structure.", "At a charge of −1 the defect can capture an electron from the conduction-band bottom, which frees 6.16 eV. The atoms then move, by 2.5 amu^½ Å in mass-weighted distance, and give 1.63 eV to phonons, so the emission peaks at 4.53 eV. Of that relaxation, 0.38 eV is the correction for the cell's size, mostly for the ions' polarisation beyond it. The motion and its forces are only those within the cell. By the forces that set off that motion, the phonons' mean energy is 85 meV, and so the Huang–Rhys factor is 19. That makes the band 0.87 eV wide at half its height in the cold, and 0.91 eV at 300 K. The two states' parabolas cross 3.1 eV up, which is the classical barrier to capture without light. Any error in DD-RSH-CAM's gap passes into these energies. Stiff modes rule the phonons' mean energy, so the Huang–Rhys factor is a lower bound. This hybrid's light, as it's calculated here, wasn't checked against measurement.", "The charge −1 is stable by only 0.10 eV, which is within this method's error, so it may not be stable at all.", "The search can miss holes that are trapped on separate anions, and the hybrid was given a further start for them only where its notes say so, on one choice of atoms. So a state with several holes may lie lower than any here, by some tenths of an eV or more, which would move or add levels on the valence band's side.", "At a charge of +3 or +2, some of the holes are in a bond between the host's own O atoms. In DD-RSH-CAM the lowest such bond that we found in the perfect crystal, calculated likewise, has its own level (+2/0) 0.98 eV above the valence-band top. To move two of the defect's holes into one far away would cost 1.85 eV at +3 (by that bond's energy in the first supercell) and 2.37 eV at +2. The perfect crystal wasn't tried with several such bonds, which may attract each other, so a level at which a second one forms may still be the host's.", "This Be has no valence electron left to give once the defect's charge is −2, so at 0 and +2 the further holes are on the host's atoms."]}, "run_times": ["HSE06 single point, with a search for lower states, in our DFT code, 2 runs (96 atoms): 577 to 658 s each on 8 vCPUs (AMD EPYC).", "HSE06 relaxation, with a search for lower states, in our DFT code, 9 runs (96 atoms): 410 to 8,873 s each on 8 vCPUs (AMD EPYC, Intel Xeon).", "HSE06 band edges of the host in our DFT code (12 atoms): 18 s on 16 vCPUs (AMD EPYC).", "HSE06 relaxation of the host's own cell in our DFT code (12 atoms): 39 s on 8 vCPUs (AMD EPYC).", "HSE06 band edges of the host in our DFT code (12 atoms): 88 s on 8 vCPUs (Intel Xeon).", "DD-RSH-CAM single point, with a search for lower states, in our DFT code, 2 runs (96 atoms): 366 to 839 s each on 8 vCPUs (AMD EPYC).", "DD-RSH-CAM relaxation, with a search for lower states, in our DFT code, 9 runs (96 atoms): 620 to 11,341 s each on 8 vCPUs (AMD EPYC, Intel Xeon).", "DD-RSH-CAM band edges of the host in our DFT code (12 atoms): 33 s on 16 vCPUs (AMD EPYC).", "DD-RSH-CAM relaxation of the host's own cell in our DFT code (12 atoms): 637 s on 8 vCPUs (Intel Xeon).", "DD-RSH-CAM band edges of the host in our DFT code (12 atoms): 148 s on 8 vCPUs (Intel Xeon).", "HSE06 single point of a reference in our DFT code, 2 runs (2 atoms): 10 to 61 s each on 8 vCPUs (AMD EPYC).", "r²SCAN single point, with a search for lower states, in our DFT code, 4 runs (96 atoms): 58 to 90 s each on 8 vCPUs (AMD EPYC, Intel Xeon).", "r²SCAN single point of a reference in our DFT code, 2 runs (2 atoms): 3 to 7 s each on 8 vCPUs (AMD EPYC)."]}